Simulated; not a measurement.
{"formula": "Ba3ZnRuIrO9", "space_group": "P-3m1", "property": "a calculation that gave no result", "of": {"calculation": "the electrons' response", "settings": {"functional": "hse06"}}, "method": {"name": "the electrons' response in HSE06, for the crystal as relaxed in r²SCAN", "program": "dft"}, "notes": ["The remaining notes are on the crystal's structure and ground state.", "The ground state's band edges weren't searched for again with spin–orbit coupling, so its gap with that may be too wide. The ground state's two gaps alone don't show whether spin–orbit coupling has inverted the bands.", "The magnetic orders were compared without spin–orbit coupling, which is strong on Ru and Ir, and can change which is lowest.", "r²SCAN can choose the wrong magnetic order, or give one to a crystal that really has none."], "caution": "The crystal's structure or ground state is in some doubt; see the notes after the results.", "structure": {"cell": {"a": 5.78, "c": 14.242}, "sites": [["Ba", "2c", 0, 0, 0.2488], ["Ba", "2d", "1/3", "2/3", 0.0877], ["Ba", "2d", "1/3", "2/3", 0.4108], ["Zn", "1a", 0, 0, 0], ["Zn", "1b", 0, 0, 0.5], ["Ru", "2d", "1/3", "2/3", 0.6533], ["Ir", "2d", "1/3", "2/3", 0.8443], ["O", "6i", 0.1716, 0.8284, 0.5835], ["O", "6i", 0.1706, 0.8294, 0.9171], ["O", "6i", 0.484, 0.516, 0.7496]], "relaxed_in": "r²SCAN", "starting_structure": "a calculated one from the Materials Project"}, "ground_state": {"method": "r²SCAN", "program": "dft", "energy_above_hull_meV_per_atom": 5, "magnetic_order": "antiferromagnetic"}, "notes_on_the_results": {"notes": ["The electrons, or their response, did not reach self-consistency.", "The remaining notes are on the crystal's structure and ground state.", "In its magnetic order, a distortion strains the crystal by up to 0.3% and shifts atoms by up to 0.02 Å, which is averaged out in the structure that is given.", "Without a U, the gap in r²SCAN of a compound with moments on an open d shell can be several times too narrow."]}, "run_times": {"this_calculation": ["HSE06 single point (60 atoms, 15 k-points, spin-polarised): 4.1 min on 16 vCPUs (Intel Xeon).", "HSE06 DFPT permittivity and Born charges with their ground state, stopped by an error, 2 runs (60 atoms, 15 k-points, spin-polarised): 53 to 95 min each on 32 vCPUs.", "Together these used 80 vCPU-hours."]}}